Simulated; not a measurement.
{"formula": "Ga5As3Se3", "space_group": "Pmm2", "property": "spin–orbit splittings at the band edges", "method": {"name": "r²SCAN with spin–orbit coupling", "program": "dft", "known_error": "In our tests on 11 semiconductors with no atom heavier than tellurium, r²SCAN's split-off energies were typically 5% under the measured ones (in Carrier and Wei, arXiv:cond-mat/0403409), while its gaps are usually too narrow, and its spin splittings have had only one test against measurement (Sakano et al., arXiv:1205.3005)."}, "notes": ["The bands, and so the gap, were made self-consistent with spin–orbit coupling, with no atom moved."], "caution": "The crystal's structure or ground state is in some doubt; see the notes after the results.", "values": {"r²SCAN_gap_without_the_coupling_eV": 0.97, "r²SCAN_gap_with_the_coupling_eV": 0.96, "valence_top_at": "Γ", "conduction_bottom_at": "Γ", "valence_spin_splitting_meV": 0, "valence_spin_splitting_coefficient_α_eV_Å": 0.05, "conduction_spin_splitting_meV": 0, "conduction_spin_splitting_coefficient_α_eV_Å": "under 0.05"}, "measured": ["Measured on Ga2.5As1.5Se1.5 (alloy, sphalerite, F-43m): band gap 1.6 eV (conductivity and Hall vs temperature)."], "structure": {"cell": {"a": 3.932, "b": 11.768, "c": 5.62}, "sites": [["Ga", "1a", 0, 0, 0], ["Ga", "2g", 0, 0.3419, 0.0079], ["Ga", "2h", 0.5, 0.1695, 0.5033], ["As", "1c", 0.5, 0, 0.2541], ["As", "2g", 0, 0.1718, 0.7573], ["Se", "1b", 0, 0.5, 0.7553], ["Se", "2h", 0.5, 0.3454, 0.2768]], "relaxed_in": "r²SCAN+rVV10", "starting_structure": "a calculated one, made by putting other elements into a structure from the Materials Project or the Crystallography Open Database and relaxing it with the learned potential PET-OMat"}, "ground_state": {"method": "r²SCAN+rVV10", "program": "dft", "energy_above_hull_meV_per_atom": 7, "magnetic_order": "none"}, "notes_on_the_results": {"notes": ["Without the coupling, neither edge is a threefold level that lies clear of the other bands, so no split-off energy is given.", "Spins at the valence edge: the band's two branches lie within 1 meV of each other. Near Γ they part by 2αk, with a linear coefficient α of 0.05 eV Å along [0 1 0], under 0.05 along [1 0 0], and next to nothing at right angles to both. The spins circle round the point at right angles to k, in Rashba's pattern. Their component along any one axis makes up at most 67% of their squared length, with each direction of k weighted by its splitting squared. Rashba's pattern makes up 97% of the spins' squared length, with the same weights.", "Spins at the conduction edge: the band's two branches lie within 1 meV of each other. Near Γ they have no splitting that is linear in k, or one with a coefficient under 0.05 eV Å. The fit gives about 0.046, which is too small to be resolved here.", "The remaining notes are on the crystal's structure and ground state.", "At its size, the gap in r²SCAN+rVV10 is typically 20 to 40% too narrow, by our tests, and can be under half the real one."]}, "run_times": {"this_property": ["r²SCAN single point, 2 runs (11 atoms): 19 s (32 k-points) and 36 s (140 k-points) on 4 vCPUs (AMD EPYC).", "r²SCAN single point with band energies (11 atoms, 100 k-points, bands at 118 k-points): 21 s on 16 vCPUs (AMD EPYC).", "r²SCAN single point with band energies (11 atoms, 100 k-points, bands at 26 k-points): 25 s on 4 vCPUs (AMD EPYC).", "r²SCAN+SOC single point with band energies (11 atoms, 64 k-points, with a search for the band edges over many further k-points): 77 s on 16 vCPUs (AMD EPYC).", "Together these used 31 vCPU-minutes."]}}